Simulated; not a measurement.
{"formula": "Mg4Pd2In", "space_group": "P6_3/mmc", "property": "relaxed structure and formation energy", "method": {"name": "r²SCAN", "program": "dft", "known_error": "On alloys and other crystals with few anions or none in our tests, it missed measured formation enthalpies by 0.05 eV per atom and volumes by 1.5% on average. Its competing phases and elements may have used any of our builds. Put on one zero, their energies agreed within 0.13 meV per atom in nine of ten, but about one magnetic run in fifty ended in another state."}, "notes": ["A learned potential took the relaxation's first steps, and DFT finished it. No distortion of lower symmetry was looked for, except any that an order of spins or orbitals brings, so the crystal may be unstable against one.", "The hull is built from a list of measured and predicted phases of these elements, in the same method. Most of those were relaxed by a learned potential and then loosely by DFT, which in a few left the potential's cell as it was.", "In our tests the cohesive energies of 22 transition metals missed by 0.4 eV per atom on average, and a compound carries its elements' errors in proportion.", "The states at the Fermi level are averaged over about 0.1 eV.", "A label such as Mg1 counts that element's sites, in the structure's order.", "The formation energy is relative to hcp Mg, fcc Pd (ferromagnetic in r²SCAN, unlike the real metal; the moments lower that metal by about 10 meV per Pd atom) and tetragonal In.", "Our list of phases has no other structure of this formula, so none was compared."], "structure": {"cell": {"a": 4.66, "c": 14.041}, "sites": [["Mg", "2a", 0, 0, 0], ["Mg", "2c", "1/3", "2/3", 0.25], ["Mg", "4f", "1/3", "2/3", 0.628], ["Pd", "4f", "1/3", "2/3", 0.0581], ["In", "2b", 0, 0, 0.25]], "relaxed_in": "r²SCAN", "before_relaxation": {"source": "a calculated one from the Alexandria database", "space_group": "P6_3/mmc", "cell": {"a": 4.686, "c": 14.264}, "sites": [["Mg", "2a", 0, 0, 0], ["Mg", "2c", "1/3", "2/3", 0.25], ["Mg", "4f", "1/3", "2/3", 0.6258], ["Pd", "4f", "1/3", "2/3", 0.0595], ["In", "2b", 0, 0, 0.25]]}}, "values": {"formation_energy_eV_per_atom": -0.397, "energy_above_hull_meV_per_atom": 93, "cohesive_energy_eV_per_atom": 2.89, "band_gap_eV": 0.0, "states_at_fermi_level_per_eV_per_atom": 0.32, "unenhanced_sommerfeld_coefficient_mJ_per_K2_per_mol_of_atoms": 0.75, "density_g_per_cm3": 5.34, "volume_Å3_per_atom": 18.86, "magnetic_order": "none", "dimensions_of_bonding": 3, "is_polar": false, "nearest_neighbours_Å": {"Mg–Pd": 2.61, "Mg–In": 2.69}, "neighbours": {"Mg1": "6 Pd at 2.81 Å, 6 Mg at 3.24 Å and 2 In at 3.51 Å", "Mg2": "3 In at 2.69 Å, 2 Pd at 2.69 Å and 6 Mg at 3.19 Å", "Mg3": "4 Pd (1 at 2.61 and 3 at 2.86 Å), 3 In at 3.19 Å and 6 Mg (3 at 3.19 and 3 at 3.24 Å)", "Pd": "8 Mg at 2.61 to 2.86 Å and 3 Pd at 3.15 Å", "In": "11 Mg (3 at 2.69, 6 at 3.19 and 2 at 3.51 Å)"}, "shortest_distances_of_other_pairs_Å": {"Pd–In": 3.81}, "lowest_mixture_of_other_formulas": [{"formula": "Mg2PdIn", "space_group": "P4/mmm", "share_of_atoms": 0.571, "formation_energy_eV_per_atom": -0.461, "structure_is_from": "Alexandria"}, {"formula": "Mg2Pd", "space_group": "Fd-3m", "share_of_atoms": 0.429, "formation_energy_eV_per_atom": -0.528, "structure_is_from": "the Materials Project"}], "energy_above_that_mixture_meV_per_atom": 93}, "notes_on_the_results": {"notes": ["No moments survive from a start with parallel spins."]}, "run_times": {"relaxation_and_ground_state": ["The learned potential PET-MAD, first guess at the structure, which DFT may not use (14 atoms): 12 s on 4 vCPUs (AMD EPYC).", "r²SCAN single point, 4 runs (14 atoms): from 7 s (192 k-points, light settings) to 40 s (484 k-points) on 4 vCPUs, summing to 77 s.", "r²SCAN relaxation, 2 runs (14 atoms, 4 steps): 8 s (192 k-points) and 11 s (484 k-points) on 16 vCPUs (AMD EPYC).", "r²SCAN single point with band energies (14 atoms, 243 k-points, bands at 90 k-points): 9 s on 16 vCPUs (AMD EPYC).", "Together these used 13 vCPU-minutes."]}}